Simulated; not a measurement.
{"material": "amorphous Ge₃₉Te₃₃Se₂₈", "family": "selector and phase-change alloys", "design": {"base": "Ge", "second": "Te", "second_percent": 33, "third": "Se", "third_percent": 28, "fourth": null, "fourth_percent": 0}, "nominal_atomic_percent": {"Ge": 39.0, "Se": 28.0, "Te": 33.0}, "method": "One cell of this glass, which learned potentials quenched from the melt and DFT then relaxed. One cell's values scatter about the glass's. The melts were cooled under a load, which was chosen to bring six trial glasses near their measured densities. So fast a quench leaves more disorder than a real glass has, and the composition may really crystallise or unmix. VASP then calculated the cells in r²SCAN+rVV10 at one k-point, without spin. A learned potential proposes how the ions follow a strain or a field, and directions in which it slides are pinned. That can leave one cell's modulus a fifth too high. The moduli are Voigt's averages, an upper bound. Neighbours are counted within 0.4 Å of the sum of their covalent radii but not across four-membered rings, and their means are over the atoms. The mean bond length averages each kind of bond's median. The formation energy is from the elements' crystals and molecules, with no correction. The electrons' responses are plain r²SCAN's. The spectrum is of independent electrons on a finer mesh, with the empty bands raised by HSE06's shift. Tauc's line is fitted where α is 100,000 to 400,000 per cm. The index is at 1550 nm, from that spectrum alone. The index leaves out the defects' absorption, below the Tauc gap or under 0.25 eV in r²SCAN. A nearly gapless cell's index can be a fifth from the others'.", "check_against_measurements": {"summary": "Against measurements on chalcogenide films and glasses, this method's mean error, and its root-mean-square error in a change, were: density 3% low and 4% (32 cases, and 1 with no value); Young's modulus 14% low and 20% (32 cases); index 7% high and 11% (18 cases); dielectric constant κ 4% high and 24% (8 cases, and 2 with no value); Tauc gap 22% low and 29% (27 cases). Over amorphous materials of all sorts, they were 1% high and 2% for 50 bond lengths, and 1% high and 13% for 53 coordination numbers. Between like materials the Tauc gap did no better than predicting no change. There were too few cases to judge dielectric constant κ. No formation energy or thermal conductivity was compared.", "properties": {"density": {"bar": "met", "least_change_taken_as_resolved": "10%"}, "Young's modulus": {"bar": "missed, with an error in a change of 20%, against a bar of 13% and 44% for predicting no change", "least_change_taken_as_resolved": "22%"}, "refractive index": {"bar": "missed, with an error in a change of 11%, against a bar of 3.5% and 22% for predicting no change", "least_change_taken_as_resolved": "13%"}, "mean bond length": {"bar": "missed, with an error in a change of 2.7% among films, against a bar of 2% and 22% for predicting no change", "least_change_taken_as_resolved": "4%"}, "mean coordination number": {"bar": "missed, with an error in a change of 13% (15% among films), against a bar of 10% and 69% for predicting no change", "least_change_taken_as_resolved": "17%"}}, "failed": {"Tauc gap, between like materials": "an error in a change of 29%, against a bar of 9% and 24% for predicting no change"}}, "atoms_in_the_cell": {"Ge": 39, "Se": 28, "Te": 33}, "density_g_per_cm3": 5.019, "youngs_modulus_gpa": 22.428, "mean_coordination": 2.76, "mean_bond_length_angstrom": 2.552, "formation_energy_ev_per_atom": -0.062, "static_dielectric_constant": 21.139, "refractive_index": 3.576, "tauc_gap_ev": 0.926, "bulk_modulus_gpa": 16.99, "shear_modulus_gpa": 8.761, "electronic_dielectric_constant": 11.07, "hse06_gap_between_levels_at_gamma_ev": 0.725, "failures": [], "structure_from_the_learned_potential": {"cubic_cell_side_angstrom": 14.502, "positions_angstrom": {"Ge": [[6.535, 12.194, 2.418], [14.134, 13.46, 12.149], [2.121, 0.498, 10.391], [13.386, 8.675, 3.804], [1.313, 3.407, 1.493], [7.731, 6.823, 2.475], [11.509, 7.465, 12.723], [5.55, 2.964, 10.191], [12.832, 6.682, 0.557], [9.266, 3.738, 11.963], [4.625, 8.549, 8.937], [7.566, 8.716, 4.038], [9.8, 4.376, 5.413], [11.294, 1.818, 7.635], [9.307, 14.049, 2.068], [4.261, 6.439, 6.164], [4.693, 4.613, 3.289], [11.213, 0.793, 10.82], [6.033, 2.787, 6.899], [1.807, 10.421, 12.393], [9.196, 9.977, 7.282], [12.965, 5.306, 2.888], [2.198, 13.693, 5.423], [3.803, 11.842, 11.622], [12.758, 1.287, 3.961], [11.321, 6.307, 10.497], [6.828, 14.432, 14.23], [12.499, 9.326, 9.168], [5.984, 0.836, 3.701], [0.708, 6.842, 8.99], [2.108, 0.394, 14.226], [13.647, 13.86, 7.572], [3.939, 6.624, 12.706], [10.151, 9.261, 1.575], [0.621, 11.06, 4.637], [5.349, 10.307, 6.14], [9.935, 11.019, 10.871], [7.027, 11.573, 9.217], [7.708, 6.859, 13.299]], "Se": [[1.578, 11.746, 6.704], [9.514, 4.864, 9.917], [0.509, 1.205, 12.275], [10.01, 6.82, 1.997], [10.95, 7.635, 8.547], [11.235, 2.494, 12.5], [11.737, 13.348, 12.142], [7.791, 12.096, 7.059], [7.866, 13.462, 4.0], [11.717, 3.992, 6.993], [3.318, 8.667, 6.785], [3.851, 6.764, 3.718], [0.652, 4.459, 3.501], [14.466, 8.842, 7.912], [11.472, 0.211, 5.887], [9.34, 5.164, 13.849], [8.14, 9.522, 9.64], [8.25, 1.438, 1.158], [12.803, 10.648, 4.979], [12.694, 9.08, 1.527], [6.296, 7.315, 0.649], [6.173, 6.677, 11.516], [0.619, 1.171, 1.58], [1.218, 12.948, 3.344], [13.071, 1.309, 9.267], [4.06, 14.217, 11.706], [1.254, 8.98, 3.702], [12.626, 6.718, 4.845]], "Te": [[1.698, 5.336, 7.107], [6.227, 4.822, 8.497], [9.66, 10.175, 4.173], [5.361, 9.983, 3.25], [9.282, 0.948, 9.039], [8.31, 1.997, 5.868], [0.804, 12.412, 14.225], [3.897, 3.613, 1.039], [0.712, 12.629, 9.93], [11.817, 13.817, 2.305], [6.991, 2.534, 12.313], [5.365, 0.895, 8.585], [4.408, 11.348, 9.035], [9.306, 8.896, 12.988], [7.272, 4.436, 3.243], [0.275, 4.387, 13.801], [7.037, 8.018, 6.444], [3.267, 3.717, 11.247], [4.002, 2.941, 5.178], [7.871, 12.95, 11.217], [2.545, 7.94, 10.628], [13.681, 5.174, 10.272], [0.893, 6.958, 14.502], [4.741, 13.883, 1.559], [3.726, 9.273, 14.02], [0.849, 1.216, 6.337], [8.374, 12.121, 0.515], [11.375, 11.562, 8.454], [13.033, 9.419, 11.708], [4.791, 13.62, 5.569], [5.853, 10.819, 12.884], [2.069, 2.982, 8.788], [11.071, 3.38, 3.133]]}}, "structure_relaxed_by_dft": {"cubic_cell_side_angstrom": 14.521, "positions_angstrom": {"Ge": [[6.512, 12.242, 2.456], [14.107, 13.496, 12.159], [2.112, 0.508, 10.371], [13.437, 8.641, 3.892], [1.349, 3.381, 1.515], [7.772, 6.839, 2.484], [11.585, 7.411, 12.762], [5.525, 2.933, 10.206], [12.87, 6.595, 0.629], [9.291, 3.79, 11.918], [4.674, 8.53, 8.947], [7.586, 8.723, 4.066], [9.892, 4.412, 5.467], [11.355, 1.812, 7.587], [9.319, 14.079, 1.996], [4.332, 6.414, 6.135], [4.725, 4.644, 3.238], [11.108, 0.743, 10.777], [5.96, 2.841, 6.885], [1.798, 10.465, 12.369], [9.214, 9.914, 7.35], [13.128, 5.234, 2.965], [2.204, 13.737, 5.458], [3.819, 11.878, 11.638], [12.827, 1.252, 3.966], [11.308, 6.407, 10.504], [6.822, 14.407, 14.154], [12.494, 9.423, 9.173], [5.901, 0.888, 3.623], [0.646, 6.866, 9.059], [2.086, 0.407, 14.237], [13.607, 13.787, 7.586], [3.919, 6.674, 12.795], [10.231, 9.319, 1.607], [0.652, 11.062, 4.713], [5.332, 10.25, 6.166], [9.875, 11.057, 10.921], [7.029, 11.623, 9.145], [7.753, 6.836, 13.335]], "Se": [[1.758, 11.719, 6.709], [9.425, 5.029, 9.925], [0.501, 1.203, 12.273], [10.071, 6.882, 2.112], [10.943, 7.732, 8.529], [11.264, 2.533, 12.386], [11.728, 13.399, 12.24], [7.819, 12.065, 6.985], [7.853, 13.597, 3.956], [11.831, 3.995, 6.996], [3.331, 8.614, 6.788], [3.915, 6.81, 3.677], [0.785, 4.302, 3.614], [14.448, 8.83, 7.899], [11.476, 0.162, 5.873], [9.36, 5.107, 13.879], [8.063, 9.559, 9.697], [8.322, 1.41, 0.963], [12.883, 10.591, 5.162], [12.753, 9.102, 1.641], [6.344, 7.397, 0.662], [6.149, 6.683, 11.593], [0.558, 1.169, 1.517], [1.107, 13.001, 3.434], [13.045, 1.207, 9.261], [4.061, 14.246, 11.754], [1.286, 9.012, 3.706], [12.817, 6.648, 4.957]], "Te": [[1.718, 5.416, 7.153], [6.116, 4.857, 8.544], [9.617, 10.288, 4.152], [5.371, 10.0, 3.269], [9.197, 1.063, 8.84], [8.308, 2.069, 5.925], [0.821, 12.422, 14.219], [3.931, 3.556, 1.007], [0.658, 12.632, 9.955], [11.815, 13.837, 2.281], [7.084, 2.437, 12.222], [5.31, 0.897, 8.553], [4.402, 11.36, 9.024], [9.357, 8.83, 12.959], [7.308, 4.401, 3.145], [0.255, 4.453, 13.901], [7.046, 8.027, 6.495], [3.254, 3.627, 11.326], [3.937, 3.026, 5.149], [7.855, 13.041, 11.128], [2.573, 7.962, 10.638], [13.65, 5.148, 10.277], [0.964, 6.987, 0.177], [4.707, 13.885, 1.523], [3.709, 9.316, 14.048], [0.835, 1.172, 6.458], [8.309, 12.107, 0.506], [11.278, 11.657, 8.488], [13.124, 9.322, 11.689], [4.801, 13.706, 5.507], [5.885, 10.815, 12.872], [2.077, 3.07, 8.787], [11.115, 3.344, 3.199]]}}, "run_times": ["melt and quench on a learned NEP in LAMMPS, and an anneal on PET-MAD-S 1.6, 6 runs (100 atoms): 1,292 to 1,329 s each on 4 vCPUs (AMD EPYC).", "r²SCAN+rVV10 relaxation in VASP, 6 runs (100 atoms): 443 to 933 s each on 16 vCPUs (AMD EPYC, Intel Xeon).", "r²SCAN response to a field in VASP, 4 runs (100 atoms): 1,402 to 2,676 s each on 16 vCPUs (AMD EPYC, Intel Xeon).", "r²SCAN+rVV10 force constants in VASP, 4 runs (100 atoms): 388 to 772 s each on 16 vCPUs (AMD EPYC, Intel Xeon).", "r²SCAN+rVV10 elastic constants in VASP, 6 runs (100 atoms): 545 to 887 s each on 16 vCPUs (AMD EPYC, Intel Xeon).", "HSE06 levels in VASP, 4 runs (100 atoms): 149 to 230 s each on 16 vCPUs (AMD EPYC, Intel Xeon).", "r²SCAN optical spectrum in VASP, 4 runs (100 atoms): 334 to 633 s each on 16 vCPUs (AMD EPYC, Intel Xeon)."]}